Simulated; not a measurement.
{"formula": "Rb2MoO2F4", "space_group": "Ama2", "property": "doping limits", "method": {"name": "r²SCAN supercells of the charged native defects, at one k-point, corrected for their size, and set against HSE06's band edges", "program": "VASP 6.6.1, with our DFT code for the band edges and the permittivity, and pydefect 0.10.1 for the correction", "known_error": "Where two crystals' limits differed by 0.75 eV or more, the one with the lower value had reached the higher measured carrier density in 26 of 26 p-type pairs, mostly against three oxides, and 36 of 47 n-type ones, and in wide gaps the limits can be too hopeful by 0.7 eV or more."}, "notes": ["The limits are from vacancies of Rb, Mo, O and F; interstitial Rb, Mo, O and F; the antisites F on O, F on Rb, F on Mo, O on Rb, O on Mo, Rb on F, Rb on O, Mo on F, Mo on O, Mo on Rb and O on F. Net charges are in brackets, with any spin. With its electrons paired, each is taken at its usual charges, or, if it has none, at growing charges of both signs, up to one that is too great for it, and beyond 4 only as far as its ions' full charges lead. Unpaired electrons are tried where one of those states has a level for them. A listed state needn't be the defect's stable one anywhere in the gap, and at a high charge may include carriers that the host traps beside it. The supercell has 72 atoms, and its images lie 10.4 Å apart. There, at one mean-value k-point, away from Γ, VASP relaxed 170 defect structures with PBEsol, and then, with r²SCAN, each defect's best at each charge that it held. A relaxation stops, often at its first step in the second functional, once it is predicted to gain under 4 meV more in the first or 8 meV in the second, and that gain is counted. One that runs out of steps may have up to 50 meV left. The size correction (after Kumagai and Oba) uses a static permittivity of 6.1 to 7.8 by axis.", "A limit is the Fermi level at which the first of these native defects costs nothing, and says nothing of whether a dopant dissolves or is shallow. The growth may be as rich in F as the element is at 0 K, and isn't limited by the hot gas.", "Aligned by the mean electrostatic potential, HSE06's valence-band top lies 0.81 eV below r²SCAN's, and its conduction-band bottom 0.44 eV above r²SCAN's, whose gap is 3.86 eV with the supercell's settings. HSE06 can make a gap this wide too narrow, and both limits too hopeful. In our tests the limits were up to 0.7 eV too hopeful in main-group oxides and nitrides, and the gaps fell shortest in salts, while those of titanates and a tantalate were about right. The chemical potentials are bounded by the crystal's competing phases, calculated in our DFT code with r²SCAN at 0 K, and by O₂ at 1000 K and 1 bar, with free energies from CODATA and the NIST-JANAF tables. Any lower form of its own formula is ignored.", "The remaining notes are on the crystal's structure and ground state.", "In a wide-gap oxide of Ti, V, Nb, Ta, Mo or W, the gap in r²SCAN is typically 0 to 15% below the measured edge of absorption, by our tests."], "caution": "Some of these results are doubtful; see the notes after them.", "structure": {"cell": {"a": 7.06, "b": 14.106, "c": 6.044}, "sites": [["Rb", "4b", 0.25, 0.0475, 0], ["Rb", "4b", 0.25, 0.2282, 0.4877], ["Mo", "4b", 0.25, 0.385, 0.0106], ["O", "8c", 0.0619, 0.3839, 0.1918], ["F", "4b", 0.25, 0.018, 0.458], ["F", "4b", 0.25, 0.2475, 0.974], ["F", "8c", 0.0694, 0.378, 0.7449]], "relaxed_in": "r²SCAN", "starting_structure": "a calculated one from the Materials Project"}, "values": {"host_band_gap_eV": 5.11, "p_type_limit_above_valence_band_eV": null, "n_type_limit_below_conduction_band_eV": null, "growth_for_these_limits": "the best for each doping", "are_only_lower_bounds": true}, "ground_state": {"method": "r²SCAN", "program": "our DFT code", "energy_above_hull_meV_per_atom": 0, "magnetic_order": "none"}, "notes_on_the_results": {"notes": ["p-type limit: not settled, since a calculation gave no energy for interstitial Mo (6+) and Mo on Rb (5+), which might pin first. The structures that did settle put it at 2.10 eV or more, counted from the valence-band top into the gap. With the Fermi level at that value, the F vacancy (+) and F on O (+) cost nothing. This is with chemical potentials, counted from the elements at 0 K, of −3.23 eV for Rb, −6.42 eV for Mo, −1.10 eV for O and −2.51 eV for F, in equilibrium with O₂ gas at 1000 K and 1 bar and solid RbF from the Materials Project.", "In that growth, with the Fermi level at the valence-band top, the formation energies, in the order in which the donors would pin it, are −2.10 eV for the F vacancy (+), −2.10 eV for F on O (+), −2.79 eV for Rb on F (2+), −2.60 eV for the O vacancy (2+), −1.07 eV for the O vacancy (+, spin 1/2), −0.10 eV for interstitial Rb (+), −0.02 eV for Mo on F (3+, spin 1), 0.75 eV for Mo on F (4+, spin 1/2), 1.88 eV for Mo on F (5+), 0.81 eV for Rb on F (+, spin 1/2), 4.45 eV for Mo on O (4+), 2.26 eV for Mo on F (2+, spin 1/2), 3.68 eV for Mo on O (3+, spin 1/2), 1.56 eV for interstitial F (+), 4.80 eV for Mo on O (2+, spin 1), 3.81 eV for O on Rb (+), 9.91 eV for O on Mo (2+), 6.19 eV for Mo on F (+), 7.40 eV for Mo on O (+, spin 3/2) and 9.64 eV for O on Mo (+, spin 1/2). Where a defect costs more at a greater charge, by these energies it never takes that charge with the Fermi level in the gap. For a lower form of O on Mo (2+), Rb on O (3+), a lower form of Mo on F (5+) and a lower form of Mo on F (4+, spin 1/2) there is only a rough estimate from PBEsol, by which each would pin the Fermi level later. Around the F vacancy (+), its nearest Mo (at first 2.05 Å away) moves about 0.15 Å outwards.", "n-type limit: not settled, since a calculation gave no energy for the F vacancy (−), the Mo vacancy (6−) and interstitial O (2−), which might pin first. The structures that did settle put it at 0.32 eV or more, counted from the conduction-band bottom into the gap. With the Fermi level at that value, O on F (−) costs nothing. This is with chemical potentials, counted from the elements at 0 K, of −2.40 eV for Rb, −1.93 eV for Mo, −2.51 eV for O and −3.34 eV for F, in equilibrium with solid RbF from the Materials Project, solid Rb₃Mo₂O₄F₅ (structure by analogy) and solid Rb₂MoOF₅ from Alexandria. The limit depends on how stable solid Rb₂MoOF₅ really is, for which only a predicted structure was used.", "In that growth, with the Fermi level at the conduction-band bottom, the formation energies, in the order in which the acceptors would pin it, are −0.32 eV for O on F (−), −0.13 eV for the Rb vacancy (−), 1.18 eV for F on Rb (2−), 0.75 eV for interstitial F (−), 3.24 eV for O on Rb (−), 10.08 eV for O on Mo (3−, spin 1/2), 13.96 eV for F on Mo (4−, spin 1/2), 13.30 eV for F on Mo (3−), 10.86 eV for O on Mo (2−), 13.32 eV for F on Mo (2−, spin 1/2), 13.68 eV for O on Mo (−, spin 1/2) and 15.13 eV for F on Mo (−, spin 1). Where a defect costs more at a greater charge, by these energies it never takes that charge with the Fermi level in the gap. For F on Mo (5−) and Mo on F (−) there is only a rough estimate from PBEsol, by which each would pin the Fermi level later. O on F (−) has 1 Mo at 1.73 Å and 1 Rb at 2.81 Å, where F had 1 Mo at 1.90 Å and 1 Rb at 2.80 Å.", "F on Rb (2+), F on Rb (+), O on Rb (3+), O on Rb (2+), O on Mo (4+), O on Mo (3+), Rb on F (4+) and Rb on F (3+) are left out, since each doesn't hold that charge here, and takes electrons from the valence band or from distant atoms. F on Rb (4−), F on Rb (3−), F on Mo (7−), O on Mo (6−), O on Mo (5−), Rb on F (2−), Rb on O (3−), Mo on F (3−), Mo on F (2−), Mo on O (2−) and Mo on O (−) are left out, since each doesn't hold that charge here, and gives electrons to the conduction band or to distant atoms. F on Mo (+), F on Mo (3+), Rb on O (+), Mo on F (7+), Mo on O (6+), Mo on O (8+), F on Rb (−), F on Mo (6−), O on Rb (3−), O on Mo (4−), Rb on F (−), Rb on O (−) and Rb on O (2−) are left out, since each gave no energy, so a limit may in truth lie deeper in the gap. Whether a defect holds a charge was tested only in PBEsol or r²SCAN, so a state that is left out might be held with the Fermi level between r²SCAN's band edge and HSE06's. One of the runs for each of O on Rb (3+), O on Mo (4+), Rb on F (4+), Mo on F (5+), F on Mo (−, spin 1), F on Mo (2−, spin 1/2), O on Mo (6−), Rb on F (2−) and Mo on F (−) gave no usable energy, so a cheaper form may have been missed.", "Another form of this crystal is 1 meV per atom lower, so this one may be unstable to a distortion that this supercell can't hold."]}, "run_times": {"this_property": ["Our DFT code, r²SCAN single point (18 atoms, 36 k-points): 19 s on 4 vCPUs (Intel Xeon).", "Our DFT code, HSE06 single point with band energies (18 atoms, 3×3×3 k-mesh, bands at 2 k-points): 37 s on 16 vCPUs (AMD EPYC).", "Our DFT code, r²SCAN single point with band energies (18 atoms, 72 k-points, bands at 4 k-points): 32 s on 4 vCPUs (Intel Xeon).", "Our DFT code, r²SCAN DFPT Γ-point phonons, permittivity and Born charges with their ground state (18 atoms, 36 k-points, further k-points of its own for the field's response): 31 s on 16 vCPUs (AMD EPYC).", "pydefect, finite-size charge corrections, 156 runs: 1 to 4 s each on 4 vCPUs, summing to 6.2 min.", "Its runs, timed or not, include those on the perfect crystal, and any on an element, but not those behind its hull of competing phases."]}}